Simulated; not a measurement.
{"material": "amorphous Ti₃₈Zr₂₈Y₂₁Lu₁₃ oxide", "nominal_atomic_percent": {"Lu": 4.59, "O": 64.66, "Ti": 13.43, "Y": 7.42, "Zr": 9.89}, "how_its_cells_were_made": "The learned potential PET-MAD-S 1.6 cooled 6 melts of about 100 atoms (starting temperature 3700 to 4500 K) at 81 to 98 K/ps, with its pressure corrected to DFT's, to 45% of their starting temperature, and then to 300 K in a few ps. VASP, in r²SCAN+rVV10 without spin, then relaxed each glass's atoms and volume at 0 K. Springs kept the hot anions from pairing. So fast a quench leaves more disorder than a real glass has, and the composition may really crystallise or unmix.", "cell": "Number 6 of 6. One cell's values scatter about the glass's.", "atoms_in_the_cell": {"Lu": 5, "O": 66, "Ti": 14, "Y": 7, "Zr": 10}, "structure": {"method": "A learned potential's quench, last relaxed in r²SCAN+rVV10 by our DFT code.", "cubic_cell_side_angstrom": 10.857, "positions_angstrom": {"Lu": [[9.44, 1.11, 7.71], [3.04, 6.62, 1.38], [4.01, 5.97, 4.98], [8.95, 3.04, 4.05], [5.53, 8.4, 3.15]], "O": [[6.57, 8.9, 9.9], [8.22, 8.25, 7.83], [1.19, 7.47, 4.67], [7.01, 9.94, 3.72], [1.16, 0.04, 9.47], [5.98, 7.07, 4.85], [7.51, 4.99, 5.73], [8.35, 7.47, 5.45], [3.65, 1.85, 9.84], [0.61, 1.96, 7.8], [6.11, 2.75, 9.72], [6.85, 2.11, 4.38], [10.53, 7.31, 6.89], [10.68, 5.72, 9.35], [5.8, 6.17, 2.39], [8.23, 0.27, 1.19], [1.72, 8.22, 1.95], [8.91, 3.32, 8.67], [5.81, 8.81, 7.21], [5.16, 2.73, 1.42], [0.44, 2.46, 4.41], [8.26, 0.17, 9.2], [3.81, 2.4, 6.9], [8.07, 10.49, 6.5], [8.92, 0.79, 3.96], [0.7, 7.93, 10.06], [2.05, 2.06, 1.25], [7.25, 5.34, 8.3], [2.13, 6.04, 7.74], [7.41, 4.16, 2.84], [3.62, 7.27, 3.39], [10.59, 0.15, 1.97], [5.73, 0.36, 8.87], [1.83, 3.54, 9.88], [3.52, 1.76, 4.15], [0.28, 4.39, 6.9], [4.05, 7.87, 9.03], [5.5, 0.01, 0.71], [1.77, 8.68, 7.66], [3.44, 4.55, 1.82], [3.48, 8.92, 5.52], [4.97, 4.24, 4.21], [2.04, 4.79, 4.78], [3.54, 10.33, 8.12], [0.87, 5.62, 1.47], [4.33, 4.18, 8.67], [4.68, 8.16, 0.9], [6.28, 2.73, 7.08], [9.87, 5.17, 4.13], [1.92, 10.32, 3.69], [3.36, 5.78, 10.34], [7.55, 8.01, 2.26], [8.17, 2.62, 0.34], [8.52, 5.82, 0.27], [2.93, 10.42, 0.42], [5.32, 0.39, 5.54], [2.04, 0.48, 6.06], [9.89, 8.4, 1.26], [10.67, 2.03, 10.41], [8.87, 2.56, 6.22], [4.74, 6.39, 6.98], [5.88, 4.97, 0.19], [4.29, 10.1, 3.3], [10.11, 2.99, 2.16], [10.62, 10.29, 6.87], [9.8, 9.25, 4.43]], "Ti": [[7.14, 9.67, 8.34], [7.31, 0.36, 4.9], [9.36, 8.79, 6.19], [0.8, 7.17, 8.35], [3.92, 8.76, 7.35], [5.66, 4.32, 2.39], [4.91, 2.06, 8.39], [3.61, 10.77, 4.89], [1.52, 10.5, 7.71], [1.78, 1.74, 10.34], [9.7, 1.66, 1.08], [3.76, 5.91, 8.56], [7.76, 3.81, 7.06], [2.22, 8.5, 3.68]], "Y": [[0.19, 0.29, 4.55], [0.84, 9.67, 0.6], [6.63, 7.14, 0.45], [1.35, 3.77, 2.66], [3.9, 0.93, 1.94], [1.76, 2.81, 6.08], [7.79, 6.18, 3.69]], "Zr": [[6.94, 1.0, 10.61], [7.59, 4.25, 10.14], [8.81, 9.71, 2.54], [5.12, 2.5, 5.27], [0.1, 3.77, 8.81], [6.83, 6.9, 6.78], [10.43, 6.62, 0.41], [4.47, 9.63, 10.28], [4.07, 3.82, 10.74], [0.33, 5.81, 5.42]]}}, "density": {"method": "The volume that VASP's r²SCAN+rVV10 gave after the learned potential's quench.", "known_error": "It was 4% from the measured density (root mean square) in 45 oxide glasses and dense films.", "g_per_cm3": 5.37}, "thermal_conductivity": {"method": "Calculated by the harmonic theory of Allen and Feldman, in r²SCAN+rVV10 without spin, by our plane-wave PAW DFT code. That relaxed the cell's atoms again at its volume, to 0.003 eV/Å, and found its force constants by perturbation theory, at 500 eV and Γ. They were interpolated to 4×4×4 wavevectors, with the long-ranged forces of the Born charges. A mode's diffusivity sums its couplings to the others by the heat flux, and we gave that sum's delta function a Gaussian's standard deviation of 1.1 meV, which is four spacings of the lower half of the modes. The modes have Bose–Einstein statistics, and the structure is frozen at every temperature. Anharmonicity, the long free paths of sound waves, any electrons' heat and a film's interfaces are left out.", "known_error": "It usually reads low, and it failed its check on films. For about 55 bulk oxide glasses at room temperature, it gave a median 0.8 of the measured value, and 0.65 to 1.1 for eight in ten. About a quarter of those were measured as diffusivities, which we multiplied by our own heat capacities. For 19 oxide and nitride films the median was 0.8 too, but that range was 0.5 to 1.6, and it predicted the changes between one laboratory's films no better than assuming none. In–Zn and In–Ga–Zn oxides read 0.45 to 0.75, and no oxide of Hf or Zr could be checked. Other temperatures are nearly unchecked, and the cold values can be much lower still, as Si₃N₄'s was at 100 K.", "at_300_k_w_per_m_k": 0.96, "along_x_y_and_z_at_300_k_w_per_m_k": [0.958, 1.01, 0.914], "by_temperature_w_per_m_k": {"100 K": 0.456, "150 K": 0.652, "200 K": 0.792, "250 K": 0.89, "300 K": 0.96, "400 K": 1.05, "500 K": 1.09, "600 K": 1.12}}, "dielectric_response": {"method": "Perturbation theory in r²SCAN+rVV10 by our DFT code, on a shifted 2×2×2 mesh, with the ions' part from the harmonic modes at Γ. One soft mode can dominate that part in a cell.", "known_error": "These weren't themselves checked against measurements. In 356 oxide cells both constants were a median 2% above those of a method in VASP, whose static constant erred by about 25% against measured oxides. That one was 1.6 to 1.8 times too high for five of nine films with much La or Zr, and only 0.4 to 0.6 of the four highest measured constants, those of Nb₂O₅, SrTa₂O₆, LaLuO₃ and a bismuth borate.", "electronic_dielectric_constant": 4.68, "static_dielectric_constant": 23.1, "mean_born_charges_e": {"Lu": 3.92, "O": -2.53, "Ti": 4.89, "Y": 4.06, "Zr": 5.08}}, "run_times": ["r²SCAN+rVV10 relaxation, perturbation theory with a field and Allen–Feldman sums in our DFT code (102 atoms): 696 s on 16 vCPUs (AMD EPYC)."]}